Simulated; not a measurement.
{"formula": "Np(P2S6)2", "space_group": "I4_1/a", "property": "surface energy and band edges", "of": {"face": "(1 0 1)", "termination": "2 S, with S at 0.22 Å and P at 0.82 Å beneath it as cut"}, "method": {"name": "r²SCAN on a slab, with HSE06 for the band edges that are marked so", "program": "dft", "known_error": "Magnets with a gap are untested, and on ten faces of other crystals ionisation energies were on average 0.8 eV too low in r²SCAN and 0.4 eV off in HSE06, and up to 1.7 and 1.1 too low."}, "notes": ["The slab was started in the crystal's magnetic order, and no other was tried at the face.", "Its f electrons can settle in other orbitals than the crystal's, which isn't checked directly. In our tests that moved a metal's surface energy by about 0.1 J/m², and made an oxide's far too high.", "The moments are sizes, for each element's outermost atoms, however deep those lie. Each is within a sphere whose radius is about 0.4 of its atom's shortest bond, so a change in that bond at the face changes the value by that alone.", "The cut parts a slightly buckled plane of atoms, and a face that ends in the whole plane can have very different values.", "The cut breaks 5.5 P–S (2.12 to 2.13 Å) bonds per nm², for the two new faces together.", "The slab's atoms weren't shaken in DFT, so any distortion that orders the orbitals at the face may have been missed. In our tests with a U on six faces whose ions have a choice of orbitals, shaking lowered two surface energies, by 12 and 23%.", "The slab is bare and stoichiometric. A learned potential (PET-OMat) chose its cut and starting positions, from which r²SCAN relaxed it, with its middle held. A reconstruction may have been missed.", "The remaining notes are on the crystal's structure and ground state.", "A partly filled 5f shell has several states in r²SCAN, and a calculation can end in one that is up to 0.1 eV per atom above the lowest, with another gap and another ranking of the magnetic orders.", "The ground state's moments on neptunium are the spins alone, without the orbital moments that spin–orbit coupling brings. The real moments on neptunium, and their order, may be quite different, or they may vanish.", "r²SCAN puts the filled 5f levels of neptunium too high and the empty ones too low, so the real gap may be much wider than r²SCAN's.", "With spin–orbit coupling a gap in r²SCAN is usually too narrow, so it needn't be nearer the real one than the gap without.", "r²SCAN can choose the wrong magnetic order, or give one to a crystal that really has none."], "caution": "Some of these results are doubtful; see the notes after them.", "values": {"surface_energy_J_per_m2": 0.23, "ionisation_energy_eV": 6.81, "electron_affinity_eV": 5.57, "ionisation_energy_hse06_eV": 7.26, "electron_affinity_hse06_eV": 5.02, "gap_at_face_eV": 1.23, "tensile_surface_stress_averaged_over_directions_N_per_m": 0.2, "outer_atoms_move_out_from_slab_middle_A": {"S": {"least": 0.21, "greatest": 0.38}}, "moment_within_spheres_of_topmost_atoms_μB": {"Np": 2.96}, "their_moment_within_spheres_in_the_crystal_μB": {"Np": 2.97}}, "structure": {"origin_choice": 2, "cell": {"a": 13.167, "c": 9.862}, "sites": [["Np", "4a", 0, 0.25, 0.125], ["P", "16f", 0.0063, 0.0662, 0.3807], ["S", "16f", 0.0635, 0.4194, 0.5745], ["S", "16f", 0.0833, 0.3665, 0.9034], ["S", "16f", 0.0919, 0.4282, 0.2267]], "relaxed_in": "r²SCAN", "starting_structure": "a measured one from the Crystallography Open Database", "slab": {"atoms": 102, "thickness_A": 23.7, "surface_cell": {"a": 10.54, "b": 10.54, "gamma": 77.3}}}, "ground_state": {"method": "r²SCAN", "program": "dft", "energy_above_hull_meV_per_atom": 0, "magnetic_order": "ferromagnetic", "kind_of_order_is_decided_in_this_method": false}, "notes_on_the_results": {"notes": ["Relaxing moves S atoms by up to 2.1 Å, so the values are of a face that has rearranged, and may no longer end as it was cut.", "The values leave out spin–orbit coupling, which takes the crystal's gap from 1.23 to 0.50 eV, and can move both band edges.", "The remaining notes are on the crystal's structure and ground state.", "Its volume ends 6% larger than in the measured structure from which it began, which is beyond the usual error.", "The magnetic order is undecided, since the lowest states are too close to rank with confidence. The spins lie 7.0 Å or more apart and hardly couple, so they would be paramagnetic at all but the lowest temperatures."]}, "run_times": {"this_property": ["The learned potential PET-OMat, first guess at the structure, which DFT may not use (34 atoms): 15 s on 4 vCPUs (AMD EPYC).", "The learned potential PET-OMat, screening and relaxations of candidate slabs, 4 runs: from 2.0 min (at most 96 atoms, 1 face) to 13 min (at most 200 atoms, 12 faces) on 16 vCPUs (AMD EPYC), summing to 22 min.", "r²SCAN relaxation in a fixed cell, 6 runs (4 k-points, spin-polarised, cell with vacuum): from 17 min (68 atoms, 8 steps) to 82 min (102 atoms, 9 steps) on 16 vCPUs (AMD EPYC), summing to 5.5 h.", "r²SCAN single point, 12 runs (spin-polarised): from 73 s (34 atoms, 18 k-points) to 11 min (102 atoms, 6 k-points, cell with vacuum) on 16 vCPUs (AMD EPYC), summing to 64 min.", "r²SCAN single point with band energies, 4 runs (spin-polarised): from 56 s (34 atoms, 3×3×3 k-mesh, bands at 1 k-point) to 21 min (102 atoms, 6 k-points, bands at 14 k-points, cell with vacuum) on 16 vCPUs (AMD EPYC), summing to 55 min.", "HSE06 single point with band energies, 2 runs (34 atoms, 3×3×3 k-mesh, bands at 2 k-points, spin-polarised): 11 to 13 min each on 32 vCPUs (AMD EPYC).", "PBEsol+U single point, 2 runs (34 atoms, 2×2×2 k-mesh, spin-polarised): 56 to 77 s each on 4 vCPUs (AMD EPYC).", "PBEsol+U search for the lowest filling of the orbitals (34 atoms, 2×2×2 k-mesh, spin-polarised, light settings): 4.8 min on 4 vCPUs (AMD EPYC).", "HSE06 single point, 3 runs (68 atoms, spin-polarised, cell with vacuum): from 2.0 h (2 k-points) to 3.3 h (4 k-points) on 32 vCPUs (AMD EPYC), summing to 8.2 h.", "Together these used 400 vCPU-hours.", "These runs were for 3 cuts of its faces together."]}}